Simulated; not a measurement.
{"formula": "Zn5Se4S", "space_group": "R3m", "property": "doping limits", "method": {"name": "r²SCAN supercells of the charged native defects, at one k-point, corrected for their size, and set against HSE06's band edges", "program": "VASP 6.6.1, with our DFT code for the band edges and the permittivity, and pydefect 0.10.1 for the correction", "known_error": "Where two crystals' limits differed by 0.75 eV or more, the one with the lower value had reached the higher measured carrier density in 26 of 26 p-type pairs, mostly against three oxides, and 36 of 47 n-type ones, and in wide gaps the limits can be too hopeful by 0.7 eV or more."}, "notes": ["The limits are from vacancies of Zn, Se and S; interstitial Zn, Se and S; the antisites S on Zn, Se on Zn, Zn on S and Zn on Se. Of the sites of Zn and Se, only three each were calculated. Net charges are in brackets, with any spin. With its electrons paired, each is taken at its usual charges, or, if it has none, at growing charges of both signs, up to one that is too great for it, and beyond 4 only as far as its ions' full charges lead. Unpaired electrons are tried where one of those states has a level for them. A listed state needn't be the defect's stable one anywhere in the gap, and at a high charge may include carriers that the host traps beside it. The supercell has 70 atoms, and its images lie 10.5 Å apart. There, at one mean-value k-point, away from Γ, VASP relaxed 82 defect structures with PBEsol, and then, with r²SCAN, each defect's best at each charge that it held. A relaxation stops, often at its first step in the second functional, once it is predicted to gain under 4 meV more in the first or 8 meV in the second, and that gain is counted. One that runs out of steps may have up to 50 meV left. The size correction (after Kumagai and Oba) uses a static permittivity of 9.3 to 9.4 by axis.", "A limit is the Fermi level at which the first of these native defects costs nothing, and says nothing of whether a dopant dissolves or is shallow.", "The remaining notes are on the crystal's structure and ground state.", "The gap in r²SCAN is typically 20 to 30% too narrow, by our tests."], "caution": "Some of these results are doubtful; see the notes after them.", "structure": {"cell": {"a": 3.967, "c": 48.6}, "sites": [["Zn", "3a", 0, 0, 0], ["Zn", "3a", 0, 0, 0.1978], ["Zn", "3a", 0, 0, 0.3956], ["Zn", "3a", 0, 0, 0.5988], ["Zn", "3a", 0, 0, 0.7968], ["Se", "3a", 0, 0, 0.1474], ["Se", "3a", 0, 0, 0.5484], ["Se", "3a", 0, 0, 0.7464], ["Se", "3a", 0, 0, 0.9495], ["S", "3a", 0, 0, 0.3476]], "relaxed_in": "r²SCAN", "starting_structure": "a calculated one from the Materials Project"}, "values": {"host_band_gap_eV": 2.45, "p_type_limit_above_valence_band_eV": -0.5, "n_type_limit_below_conduction_band_eV": -0.1, "growth_for_these_limits": "the best for each doping"}, "ground_state": {"method": "r²SCAN", "program": "our DFT code", "energy_above_hull_meV_per_atom": 8, "magnetic_order": "none"}, "repeats": [{"of": "the study of doping limits", "report": ["With r²SCAN, our DFT code recomputed the defects that set a limit in VASP, or come within 0.15 eV of that, on VASP's structures, with its own PAW files and elemental energies. The conditions of growth, the permittivity and HSE06's shift of the band edges weren't recomputed. Our DFT code's orbitals weren't examined, so VASP's runs decide which states count, and which of them move with a band edge. VASP's values are in brackets. Counted from its band edge into the gap, the p-type limit is −0.48 eV (−0.50) and the n-type limit is −0.11 eV (−0.10)."], "run_times": {"this_calculation": ["Our DFT code, r²SCAN single point, 6 runs (1 k-point): from 47 s (70 atoms, charged cell) to 57 s (69 atoms, charged cell) on 4 vCPUs (AMD EPYC), summing to 5.2 min.", "pydefect, finite-size charge corrections, 5 runs: 2 to 3 s each on 4 vCPUs (AMD EPYC), summing to 12 s.", "Together these used 22 vCPU-minutes."]}}], "notes_on_the_results": {"notes": ["Aligned by the mean electrostatic potential, HSE06's valence-band top lies 0.34 eV below r²SCAN's, and its conduction-band bottom 0.22 eV above r²SCAN's, whose gap is 1.89 eV with the supercell's settings. The chemical potentials are bounded by the crystal's competing phases, calculated in our DFT code with r²SCAN at 0 K. Any lower form of its own formula is ignored. These energies put the crystal 8 meV per atom above its competing phases of other formulas, which is within the functional's error, so it is taken as level with them, which narrows the chemical potentials' range or fixes them.", "p-type limit: −0.50 eV, counted from the valence-band top into the gap, and so inside the band. Only with the Fermi level there would interstitial Zn (2+) and Se on Zn (2+) cost nothing. In a gap this wide, the error in that edge leaves it open whether p-type doping is hindered. This is with chemical potentials, counted from the elements at 0 K, of −1.69 eV for Zn, −0.01 eV for Se and −0.27 eV for S, in equilibrium with solid ZnS from the Materials Project and solid ZnSe from the Materials Project.", "In that growth, with the Fermi level at the valence-band top, the formation energies, in the order in which the donors would pin it, are 1.00 eV for interstitial Zn (2+), 1.00 eV for Se on Zn (2+), 1.11 eV for the S vacancy (2+), 1.26 eV for the Se vacancy (2+), 1.95 eV for S on Zn (2+), 1.20 eV for Se on Zn (+, spin 1/2), 3.45 eV for Zn on S (2+), 3.54 eV for Zn on Se (2+), 1.97 eV for S on Zn (+, spin 1/2), 2.83 eV for the S vacancy (+, spin 1/2), 2.99 eV for the Se vacancy (+, spin 1/2), 3.15 eV for interstitial Zn (+, spin 1/2), 4.57 eV for Zn on S (+, spin 1/2) and 4.80 eV for Zn on Se (+, spin 1/2). Interstitial Zn (2+) has 1 S at 2.33 Å and 3 Se at 2.44 Å.", "n-type limit: −0.10 eV, counted from the conduction-band bottom into the gap, and so inside the band. Only with the Fermi level there would the Zn vacancy (2−) cost nothing. In a gap this wide, the error in that edge leaves it open whether n-type doping is hindered. This is with chemical potentials, counted from the elements at 0 K, of 0.00 eV for Zn, −1.70 eV for Se and −1.96 eV for S, in equilibrium with elemental Zn, solid ZnS from the Materials Project and solid ZnSe from the Materials Project.", "In that growth, with the Fermi level at the conduction-band bottom, the formation energies, in the order in which the acceptors would pin it, are 0.20 eV for the Zn vacancy (2−), 1.62 eV for the Se vacancy (2−), 1.64 eV for the S vacancy (2−), 4.56 eV for Zn on S (4−), 2.38 eV for Zn on S (2−), 3.66 eV for Zn on S (3−, spin 1/2), 2.68 eV for Zn on Se (2−), 4.17 eV for Zn on Se (3−, spin 1/2), 5.57 eV for Zn on Se (4−), 1.65 eV for the Zn vacancy (−, spin 1/2), 3.83 eV for interstitial S (2−), 1.93 eV for the Se vacancy (−, spin 1/2), 2.01 eV for the S vacancy (−, spin 1/2), 2.20 eV for Zn on S (−, spin 1/2), 4.59 eV for interstitial Se (2−), 2.39 eV for Zn on Se (−, spin 1/2), 4.27 eV for interstitial S (−, spin 1/2) and 4.49 eV for interstitial Se (−, spin 1/2). Where a defect costs more at a greater charge, by these energies it never takes that charge with the Fermi level in the gap. Around the Zn vacancy (2−), its 4 nearest Se (at first 2.44 Å away) move about 0.15 Å inwards.", "HSE06 often falls short in a gap this wide. DD-RSH-CAM, a hybrid whose exact exchange follows the crystal's screening in r²SCAN, puts the band edges 3.1 eV apart, by our DFT code and without spin–orbit coupling. With its edges in place of HSE06's, the same defects would give a p-type limit of −0.19 eV and an n-type limit of 0.21 eV. In our tests on four oxides and nitrides, published n-type limits lay within about 0.2 eV of DD-RSH-CAM's, and three p-type ones between the two hybrids'.", "S on Zn (4+), S on Zn (3+), Se on Zn (4+), Se on Zn (3+), Zn on S (4+), Zn on S (3+), Zn on Se (4+) and Zn on Se (3+) are left out, since each doesn't hold that charge here, and takes electrons from the valence band or from distant atoms. Whether a defect holds a charge was tested only in PBEsol or r²SCAN, so a state that is left out might be held with the Fermi level between r²SCAN's band edge and HSE06's. The p-type limit lies beyond r²SCAN's own band edge, so such a state could pin the Fermi level sooner. A hole or an electron in a wide orbital that is made of a band's own states is taken to move with that band's edge from r²SCAN to HSE06. The formation energies above include that change, which is 0.22 eV for Zn on S (3−, spin 1/2), 0.44 eV for Zn on Se (4−) and 0.22 eV for Zn on Se (3−, spin 1/2)."]}, "run_times": {"this_property": ["Our DFT code, r²SCAN single point (10 atoms, 49 k-points): 9 s on 4 vCPUs (AMD EPYC).", "Our DFT code, HSE06 single point (10 atoms, 49 k-points): 25 s on 16 vCPUs (AMD EPYC).", "Our DFT code, r²SCAN single point with band energies (10 atoms, 100 k-points, bands at 4 k-points): 13 s on 4 vCPUs (AMD EPYC).", "Our DFT code, r²SCAN DFPT Γ-point phonons, permittivity and Born charges with their ground state (10 atoms, 100 k-points, further k-points of its own for the field's response): 76 s on 16 vCPUs (AMD EPYC).", "pydefect, finite-size charge corrections, 114 runs: 2 to 4 s each on 4 vCPUs, summing to 4.2 min.", "Our DFT code, r²SCAN DFPT permittivity and Born charges with their ground state (10 atoms, 100 k-points, further k-points of its own for the field's response): 42 s on 16 vCPUs (AMD EPYC).", "Our DFT code, RPA@r²SCAN dielectric matrix at one q-point with its ground state (10 atoms, 4 k-points, 921 empty bands, 150 eV screening cutoff): 14 s on 16 vCPUs (AMD EPYC).", "Our DFT code, DD-RSH-CAM single point (10 atoms, 49 k-points): 46 s on 16 vCPUs (AMD EPYC).", "Its runs, timed or not, include those on the perfect crystal, and any on an element, but not those behind its hull of competing phases."]}}